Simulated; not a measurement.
{"formula": "C26H22Br2N2O2", "space_group": "P-1", "property": "band gap", "method": {"name": "HSE06, without phonons or spin–orbit coupling, but for the values that name the coupling", "program": "dft", "known_error": ""}, "notes": ["HSE06's band edges were sought on its k-mesh, at points where the ground state's bands lie at or near their edges, and where its own levels pointed to a narrower gap. So a place that symmetry doesn't fix is usually taken from those bands, and is only rough.", "Coordinates of k are in the reciprocal axes of the conventional cell."], "structure": {"cell": {"a": 7.279, "b": 9.46, "c": 9.459, "alpha": 118.47, "beta": 96.42, "gamma": 104.43}, "sites": [["C", "2i", 0.0222, 0.3427, 0.4469], ["C", "2i", 0.1482, 0.6498, 0.6271], ["C", "2i", 0.1712, 0.4917, 0.5747], ["C", "2i", 0.171, 0.353, 0.0839], ["C", "2i", 0.1821, 0.5186, 0.1882], ["C", "2i", 0.215, 0.1379, 0.8277], ["C", "2i", 0.2173, 0.306, 0.9308], ["C", "2i", 0.2396, 0.6406, 0.1435], ["C", "2i", 0.2646, 0.0923, 0.6802], ["C", "2i", 0.2725, 0.4284, 0.8811], ["C", "2i", 0.286, 0.6003, 0.9935], ["C", "2i", 0.3112, 0.2126, 0.6333], ["C", "2i", 0.3562, 0.4809, 0.6514], ["H", "2i", 0.0417, 0.2197, 0.4022], ["H", "2i", 0.131, 0.2565, 0.1168], ["H", "2i", 0.1478, 0.5564, 0.3068], ["H", "2i", 0.1773, 0.0496, 0.8709], ["H", "2i", 0.2645, 0.7657, 0.7256], ["H", "2i", 0.2492, 0.7721, 0.2253], ["H", "2i", 0.2709, 0.9664, 0.5996], ["H", "2i", 0.338, 0.831, 0.0401], ["H", "2i", 0.3448, 0.1795, 0.5147], ["H", "2i", 0.4244, 0.415, 0.5541], ["H", "2i", 0.4612, 0.6069, 0.7442], ["O", "2i", 0.3461, 0.7192, 0.9548], ["N", "2i", 0.3137, 0.3728, 0.7272], ["Br", "2i", 0.3112, 0.0681, 0.2095]], "relaxed_in": "r²SCAN+rVV10", "starting_structure": "a measured one from the Crystallography Open Database"}, "values": {"band_gap_eV": 2.77, "gap_type": "indirect", "valence_top_at": "near k = (0.33, 0.2, −0.08)", "conduction_bottom_at": "zone-boundary point k = (0, 0.5, 0)", "least_direct_gap_eV": 2.84, "least_direct_gap_at": "near k = (0.07, 0.35, 0.06)", "band_gap_with_spin_orbit_eV": 2.75}, "ground_state": {"method": "r²SCAN+rVV10", "program": "dft", "energy_above_hull_meV_per_atom": 205, "band_gap_eV": 2.09, "magnetic_order": "none"}, "notes_on_the_results": {"notes": ["The gap with spin–orbit coupling is HSE06's, less the 0.02 eV that the coupling takes from the gap in r²SCAN on this structure."]}, "run_times": {"this_property": ["HSE06 single point with band energies (54 atoms, 24 k-points, bands at 6 k-points): 28 s on 32 vCPUs (AMD EPYC).", "r²SCAN single point, 2 runs (54 atoms): 7 s (24 k-points) and 22 s (80 k-points) on 16 vCPUs.", "r²SCAN single point with band energies, 3 runs (54 atoms, 24 k-points): from 9 s (bands at 15 k-points) to 22 s (bands at 107 k-points) on 16 vCPUs, summing to 43 s.", "r²SCAN+SOC single point with band energies (54 atoms, 24 k-points, with a search for the band edges over many further k-points): 26 s on 16 vCPUs (AMD EPYC).", "Together these used 41 vCPU-minutes.", "Of these, the runs added for a study of the band edges with spin–orbit coupling (methods run: r²SCAN, r²SCAN+SOC) used 26 vCPU-minutes.", "A calculation may also rest on runs that weren't added for it."]}}